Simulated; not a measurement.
{"formula": "FeSnF6", "space_group": "P-1", "property": "effective masses", "method": {"name": "r²SCAN+U without spin–orbit coupling or phonons, as the bare bands' conductivity masses, averaged over each edge's carriers at 300 K", "program": "The DFT code and BoltzTraP2 26.3.1"}, "notes": ["A carrier's mass is the harmonic mean over directions.", "The distance to the next band is the least at one k-point, among the states within 0.1 eV of the edge.", "The moments are held in their order, which a real crystal may have lost at 300 K. Another order, even of nearly the same energy, can halve or double a heavy mass.", "Values are capped at 50 mₑ. A heavier mass is only rough, and the interpolation's noise can make it far too light.", "The magnetic cell is 4 times as large as the crystal's primitive cell. That folds the bands, so the next band can be the same one, brought from another wavevector.", "These masses can depend strongly on the U, and with the same U two codes differed by a quarter in one of our tests. Real carriers in such a crystal may hop as small polarons, which are left out.", "The remaining notes are on the crystal's structure and ground state.", "In our tests on five chlorides and bromides, the gap in r²SCAN with a U was up to 1.5 eV too narrow. We have tested no fluoride, whose gap may be several eV too narrow.", "r²SCAN+U can choose the wrong magnetic order, or give one to a crystal that really has none.", "With a U, an order of the d orbitals can distort a crystal far more than it really does."], "caution": "Some of these results are doubtful; see the notes after them.", "structure": {"cell": {"a": 5.111, "b": 5.171, "c": 5.579, "alpha": 63.43, "beta": 63.11, "gamma": 60.93}, "sites": [["Fe", "1a", 0, 0, 0], ["Sn", "1h", 0.5, 0.5, 0.5], ["F", "2i", 0.1247, 0.3868, 0.7454], ["F", "2i", 0.2512, 0.8671, 0.2604], ["F", "2i", 0.3928, 0.7468, 0.7381]], "relaxed_in": "r²SCAN+U (U = 2.5 eV on Fe)", "starting_structure": "a calculated one from the Materials Project"}, "values": {"electron_mass_mₑ": 0.62, "electron_masses_by_direction_mₑ": {"at 6° from the normal to the ab plane": 0.59, "at 14° from the normal to the ac plane": 0.63, "at 8° from a": 0.65}, "electron_density_of_states_mass_mₑ": 0.61, "effective_density_of_conduction_states_at_300_K_per_cm3": 1.2e+19, "distance_to_the_next_conduction_band_of_its_spin_eV": 1.27, "hole_mass_mₑ": "over 50", "hole_masses_by_direction_mₑ": {"at 12° from the normal to the ac plane": "over 50", "at 29° from the normal to the bc plane": "over 50", "at 21° from c": "over 50"}, "hole_density_of_states_mass_mₑ": 26, "effective_density_of_valence_states_at_300_K_per_cm3": 3.3e+21, "distance_to_the_next_valence_band_of_its_spin_eV": 0.0}, "ground_state": {"method": "r²SCAN+U", "program": "dft", "energy_above_hull_meV_per_atom": 0, "magnetic_order": "antiferromagnetic"}, "notes_on_the_results": {"notes": ["Holes: 68 mₑ at 12° from the normal to the ac plane, 150 at 29° from the normal to the bc plane and 3900 at 21° from c, with a harmonic mean of 140. Their density-of-states mass, with all bands and valleys, is 25.8 mₑ. At the edge's own wavevector, the next band of its spin lies 0.06 eV lower. Among the states within 0.1 eV of the edge, that vertical distance falls to zero.", "The remaining notes are on the crystal's structure and ground state.", "The crystal's relaxation began in space group R-3 with 8 atoms in the primitive cell, and didn't keep that symmetry."], "on_the_method": {"known_error": "We have no test on magnets or on bands as narrow as its holes', whose masses depend strongly on the functional and the U, and whose real carriers often hop as small polarons."}}, "run_times": {"this_property": ["r²SCAN+U single point with band energies, 6 runs (32 atoms, 96 k-points, spin-polarised): from 53 s (bands at 1 k-point) to 4.0 min (bands at 159 k-points) on 16 vCPUs, summing to 15 min.", "BoltzTraP2, band interpolation and Boltzmann transport (32 atoms, 6 bands, 468 irreducible k-points): 7 s on 4 vCPUs (AMD EPYC).", "Together these used 4.1 vCPU-hours."]}}